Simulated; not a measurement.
{"property": "capture of carriers at a defect's level", "host": "θ-Al₂O₃", "formula": "Al2O3", "space_group": "C2/m", "defect": "an interstitial H", "symbol": "H_i", "level": "(+1/0)", "series": ["Capture at the levels of H_i in θ-Al₂O₃", "Capture at the (+1/0) level of H_i in θ-Al₂O₃, alone and with a neighbouring defect", "Capture at the (+1/0) level of interstitials in θ-Al₂O₃", "Capture at the (+1/0) level of interstitial H, in several hosts"], "method": "Every value is calculated by DFT, and not measured, in our plane-wave PAW DFT code. Each is under its method's name: the screened hybrid HSE06; DD-r²SCAN, which is r²SCAN with a share of 1/ε∞ = 0.332 of unscreened exact exchange; the middle-range hybrid HISS; or plain r²SCAN, whose gap is too narrow. The cell has 190 sites, on r²SCAN's lattice, with one mean-value k-point and smooth cutoffs centred on 510 eV (HSE06 and HISS) and 540 eV (DD-r²SCAN and r²SCAN). Each charge's start came from a search of many sites, shapes and spins in r²SCAN and HSE06, on an earlier build. HSE06 relaxed those starts. To find two states that a downhill path joins, one charge's structure is then given the other charge and relaxed. Each method relaxed both states at those spins, and followed each along the line through the minima, with closed shells kept unpolarised. Lower electronic states were searched for at both minima's structures, and not at the other points. The points take a looser SCF tolerance than the default, which moved a test's energy by under 0.2 meV. Where the carrier leaves its orbital on the defect, the difference of the two curves is extended as a straight line. Levels have Kumagai and Oba's correction (Phys. Rev. B 89, 195205), and count from that method's own band edges. The ions beyond the cell are added, as a second vibration that a point charge displaces, to the relaxation energies, Huang–Rhys factors, light, barriers and cross-sections. Cross-sections follow Alkauskas, Yan and Van de Walle (Phys. Rev. B 90, 075202), on each method's anharmonic curves. All take HSE06's electron–phonon coupling with the bands within 26 meV of the edge, uncorrected for the cell's charge, and a point charge's Sommerfeld factor at HSE06's harmonic mean mass. That analysis is by our own code. There is no spin–orbit coupling, dispersion term, vibrational entropy or narrowing of the gap by vibrations.", "lab_check": {"result": "This kind missed most of the marks that were set before it was compared with measurements. Only its levels passed. The figures are HSE06's, mostly for Si, Ge and GaN, and no gate oxide or silicon nitride was checked.", "levels": "Passed in HSE06 and DD-r²SCAN, and missed in the other two. 55 of 57 were found, and missed by 0.13 eV on average (10% of the gap), and by up to 0.67. DD-r²SCAN's missed by 0.13, HISS's by 0.18 and r²SCAN's by 0.28. Differences within a host missed by 0.14 eV, which is 90% of their mean size, though those over 0.2 eV had the right sign in 93% of pairs. The only three in oxides (Ga₂O₃ and ZnO) were all about 0.4 eV too shallow (34 to 71% of their depth). HSE06's gaps of GaN and AlN are 8% too narrow, and the other hybrids' 5 to 16% too wide. Oxides' gaps may be further off.", "relaxation_energies": "Missed. 20 were too large by 0.17 eV on average (53% of the measured mean), as an offset and not a factor, and the other hybrids' were larger still. In GaN about 0.07 eV of that comes from how the measured ones are defined. Changes within a host were good to 28%, and those over 0.1 eV had the right sign in 96% of pairs. Ten phonon energies were 37% too low, largely as they leave out the ions beyond the cell.", "light": "Missed. All 16 energies were too low, by 0.45 eV on average (17%; DD-r²SCAN's missed by 12% and HISS's by 11%) and by up to 1.3 in ZnO, though changes over 0.2 eV within a host all had the right sign. Ten widths in GaN were within 11% on average, but their order was unreliable.", "cross_sections": "Missed badly. 30 of 44 got a value. The 16 that release under three times their relaxation energy were off by a median factor of 10, and by up to 10⁵. The other 14 were off by a median factor of about 6,000, and by up to 10¹⁰ or more, nearly all too low, as were all 7 at attractive centres.", "barriers": "Missed. The cross-sections' own had a value for only 11, which missed by 0.02 eV on average, or as much as their size. Of the 16 classical barriers on the curves, 8 were under 0.1 eV, and the rest were 0.12 to 2.3 eV. So a high barrier or a small cross-section here doesn't show that the real capture is slow."}, "known_error": "A random sample, of 69 levels of 25 defects, was repeated in HSE06 in a cell about twice as large, at one k-point. In gaps over 2 eV the levels moved by 0.3% of the gap on average, the relaxation energies by 1.5% of their mean and the barriers by 5% of theirs. In narrower gaps those were 1.3%, 7% and 27%, the last mostly in a few cases. Cross-sections typically moved under twofold, but at worst by over 10⁵ (in Ge). By the later, fuller set of those repeats, about one in nine distances between the minima, and one in seven Huang–Rhys factors, moved by 10% or more. Searching 26 crossings in all coordinates changed their barriers by about 20% of their mean, and lowered 5 by over 0.1 eV. In a small cell, VASP's HSE06 repeated 172 sums of the two relaxation energies to 0.3% of their mean in the wider gaps, and to 0.5% in the narrower. In one more it ended in another electronic state, and was 55% higher. A barrier that rests on an extended curve is rough. Searching 61 defects again, with three times the random moves, found a lower state at 7 of their 183 stable charges (4%).", "definitions": "Q is the mass-weighted distance along the straight line from the higher charge's minimum (x = 0) to the lower's (x = 1). A charge's relaxation energy is its energy at the other's structure above its own minimum. Its phonon energy is from the cell's curvature along Q about that minimum, and its Huang–Rhys factor counts the phonons in its relaxation. A barrier on the curves is the least classical energy at which the two states meet, with the carrier at its band's edge. Tunnelling or a crossing off the line can make a real activation energy far lower, and a repulsive centre's field adds to it. Marcus's is (released − λ)²/4λ, for the mean relaxation energy λ, where the two are within twofold. A capture is inverted if it releases more than the final charge's relaxation energy. Light's energies are vertical ones, between the level and that band's edge. They're given where they lie in the gap and both charges keep the carrier on the defect, and don't show that it glows. A width is at half height, for a Gaussian. It takes one vibration along the line for all those in the cell, and so is narrower than they would give wherever soft and stiff ones both take part. A cross-section is for direct capture by many phonons alone, into one final structure, and is the coefficient over √(3kT/m), with the density-of-states mass. It leaves out capture through excited or hydrogen-like states, other vibrations, Auger capture and light, so a real one can be far larger. The carrier is taken to be in its band, though many oxides trap holes by themselves. A host's atom between the sites, with an empty site beside it, has sometimes just swung aside by about 1 Å, with its bonds whole. A small v is a vacancy.", "notes_with_values_in_HSE06_unless_they_name_another_method": ["Some of these results are doubtful; see the notes after them."], "band_gap_eV": {"HSE06": 6.58, "DD-r²SCAN": 8.65, "HISS": 7.84, "r²SCAN": 5.57}, "level_above_valence_band_eV": {"HSE06": 5.42, "DD-r²SCAN": 6.56, "HISS": 6.21, "r²SCAN": 4.41}, "distance_between_the_minima_u½Å": {"HSE06": 1.96, "DD-r²SCAN": 1.93, "HISS": 1.94, "r²SCAN": 1.96}, "longest_move_of_an_atom_Å": {"HSE06": 0.58, "DD-r²SCAN": 0.58, "HISS": 0.58, "r²SCAN": 0.59}, "part_of_each_relaxation_energy_from_ions_beyond_the_cell_eV": 0.37, "states": [{"charge": 1, "net_spin_μB": 0, "structure_in_HSE06": "One H lies between the sites, with 1 O at 0.97 Å.", "relaxation_energy_eV": {"HSE06": 4.19, "DD-r²SCAN": 4.59, "HISS": 4.64, "r²SCAN": 3.98}, "phonon_energy_meV": {"HSE06": 134, "DD-r²SCAN": 149, "HISS": 147, "r²SCAN": 136}, "Huang_Rhys_factor": {"HSE06": 32.0, "DD-r²SCAN": 32.0, "HISS": 33.0, "r²SCAN": 30.0}}, {"charge": 0, "net_spin_μB": 1, "structure_in_HSE06": "One H lies between the sites, with 1 O at 1.52 Å.", "relaxation_is_a_rough_one_from_an_extended_curve_in": "HSE06, DD-r²SCAN, HISS and r²SCAN", "relaxation_energy_eV": {"HSE06": 2.82, "DD-r²SCAN": 2.76, "HISS": 3.17, "r²SCAN": 2.84}, "phonon_energy_meV": {"HSE06": 73, "DD-r²SCAN": 77, "HISS": 77, "r²SCAN": 73}, "Huang_Rhys_factor": {"HSE06": 37.0, "DD-r²SCAN": 35.0, "HISS": 40.0, "r²SCAN": 37.0}}], "electron_capture": {"reaction": "H_i(+1) + e⁻ → H_i(0)", "centre": "attractive", "energy_released_eV": {"HSE06": 1.16, "DD-r²SCAN": 2.09, "HISS": 1.63, "r²SCAN": 1.16}, "barrier_rests_on_an_extended_curve_in": "HSE06, DD-r²SCAN, HISS and r²SCAN", "barrier_on_the_curves_eV": {"DD-r²SCAN": 0.08}, "Marcus's_barrier_eV": {"HSE06": 0.39, "DD-r²SCAN": 0.17, "HISS": 0.33, "r²SCAN": 0.37}, "absorbed_light_that_frees_the_carrier_eV": {"HSE06": 5.34, "DD-r²SCAN": 6.68, "HISS": 6.27, "r²SCAN": 5.14}, "doubts_on_the_cross_section": "An attractive centre often captures much faster through its hydrogen-like states. A value over 1.1e-13 cm² passes what s-wave scattering allows at 300 K, so it only shows that the capture is very fast.", "direct_multiphonon_cross_section_at_300_K_cm²": {"HSE06": 2.4e-16, "DD-r²SCAN": 4.7e-13, "HISS": 3.9e-15, "r²SCAN": 1.7e-16}, "its_range_among_the_hybrids_in_decades": 3.3, "in_HSE06": {"coupling_eV_per_u½Å": 0.23, "coupling_taken_at": "H_i(0)", "Sommerfeld_factor_at_300_K": 12.0, "coefficient_at_300_K_cm³_per_s": 4.5e-09, "cross_section_cm²": {"150 K": 3.1e-16, "450 K": 5.3e-16}, "its_activation_energy_near_300_K_eV": 0.02}}, "hole_capture": {"reaction": "H_i(0) + h⁺ → H_i(+1)", "centre": "neutral", "energy_released_eV": {"HSE06": 5.42, "DD-r²SCAN": 6.56, "HISS": 6.21, "r²SCAN": 4.41}, "barrier_on_the_curves_eV": {"r²SCAN": 0.02}, "Marcus's_barrier_eV": {"HSE06": 0.26, "DD-r²SCAN": 0.57, "HISS": 0.34, "r²SCAN": 0.07}, "emitted_light_eV": {"HSE06": 1.24, "DD-r²SCAN": 1.97, "HISS": 1.56, "r²SCAN": 0.43}, "its_width_at_0_K_eV": {"DD-r²SCAN": 1.23, "HISS": 1.25}, "direct_multiphonon_cross_section_at_300_K_cm²": {"HSE06": 3.6e-17, "DD-r²SCAN": 1.3e-18, "HISS": 1.4e-17}, "its_range_among_the_hybrids_in_decades": 1.4, "in_HSE06": {"coupling_eV_per_u½Å": 0.04, "coupling_taken_at": "H_i(0)", "Sommerfeld_factor_at_300_K": 1.0, "coefficient_at_300_K_cm³_per_s": 1.6e-10, "cross_section_cm²": {"150 K": 3.9e-17, "450 K": 4.4e-17}, "its_activation_energy_near_300_K_eV": 0.01}}, "agreement_between_methods": {"the_level_lies": {"in the gap's upper half": "HSE06, DD-r²SCAN, HISS and r²SCAN"}, "the_lower_barrier_on_the_curves_is": {"the hole's": "HSE06, HISS and r²SCAN", "the electron's": "DD-r²SCAN"}, "the_electron's_capture_is": {"not inverted": "HSE06, DD-r²SCAN, HISS and r²SCAN"}, "the_hole's_capture_is": {"inverted": "HSE06, DD-r²SCAN, HISS and r²SCAN"}, "range_of_λ_among_the_hybrids_as_percent_of_its_mean": 11}, "atoms_in_HSE06": {"orbital_that_takes_the_carrier": "By Löwdin's projections at x = 0.4 and one k-point, which can make like atoms differ, it has 28% on H1 (mostly s), 18% on O1 (mostly p), 10% on Al3 (mostly p) and 10% on Al2 (mostly p), and 2% on the half of the atoms that is furthest from the defect.", "bonds_and_near_distances_that_change_most_Å_from_+1_to_0": ["O1–H1 0.968 → 1.522", "Al4–O1 2.070 → 1.918", "O1–Al5 2.067 → 1.918", "O4–Al6 2.061 → 1.969", "Al7–O5 2.061 → 1.970", "Al1–O1 1.854 → 1.782"], "columns": "atom | place at x = 0, in Å from the defect's middle | move to x = 1, in Å | moments at x = 0 and 1, in μB | Bader charges likewise", "nearest_atoms": ["H1 | 0.00 0.00 0.00 | 0.46 -0.01 0.35 | 0.00 0.31 | 0.60 -0.13", "O1 | -0.96 -0.01 0.15 | -0.11 0.00 0.11 | 0.00 0.20 | -1.51 -1.59", "O2 | 1.38 1.41 -0.89 | 0.06 0.06 -0.07 | 0.00 0.05 | -1.71 -1.70", "O3 | 1.38 -1.43 -0.89 | 0.06 -0.05 -0.07 | 0.00 0.05 | -1.71 -1.70", "Al1 | -1.51 -0.01 -1.62 | 0.07 0.00 0.14 | 0.00 0.01 | 2.57 2.57", "Al2 | 1.87 1.47 0.81 | -0.08 -0.07 -0.03 | 0.00 0.09 | 2.56 2.56", "O4 | 0.51 1.43 2.00 | -0.01 0.04 0.06 | 0.00 0.03 | -1.72 -1.72", "Al3 | 1.86 -1.48 0.80 | -0.08 0.07 -0.03 | 0.00 0.09 | 2.56 2.56", "O5 | 0.51 -1.44 1.99 | -0.01 -0.04 0.07 | 0.00 0.03 | -1.72 -1.72", "Al4 | -1.34 1.53 1.48 | 0.00 -0.05 -0.04 | 0.00 0.01 | 2.59 2.59", "Al5 | -1.34 -1.54 1.48 | 0.00 0.05 -0.03 | 0.00 0.01 | 2.59 2.59", "Al6 | 0.37 2.92 3.41 | -0.01 -0.02 -0.01 | 0.00 0.00 | 2.59 2.59", "Al7 | 0.37 -2.94 3.41 | -0.01 0.02 -0.01 | 0.00 0.00 | 2.59 2.59"]}, "curves_in_HSE06": {"columns": "x | Q in u½Å | the cell's energy in eV above its own minimum, of H_i(+1) | of H_i(0). Brackets mark a point that the curve leaves out, as one charge's electrons are changing their state there or before it, and a dash one that wasn't obtained.", "points": ["-0.47 | -0.92 | 2.632 | (4.041)", "-0.36 | -0.71 | 1.431 | (2.842)", "-0.25 | -0.49 | 0.628 | (2.038)", "-0.15 | -0.29 | 0.205 | (1.608)", "0.00 | 0.00 | 0.000 | (1.368)", "0.20 | 0.39 | 0.273 | (1.263)", "0.40 | 0.78 | 0.933 | 0.825", "0.60 | 1.18 | 1.808 | 0.384", "0.80 | 1.57 | 2.792 | 0.098", "1.00 | 1.96 | 3.821 | 0.000", "1.24 | 2.43 | 5.059 | 0.141", "1.50 | 2.93 | 6.322 | 0.596", "1.76 | 3.45 | (7.462) | 1.392", "2.05 | 4.02 | – | 2.587"]}, "host_crystal": {"primitive_cell_Å": ["0.0000 2.9100 0.0000", "-1.3533 0.0000 5.4554", "5.9045 -1.4550 -0.0128"], "supercell_matrix": [[4, -1, 0], [1, -1, -2], [3, 2, 1]], "nearest_image_Å": 12.9, "means_over_directions_in_r²SCAN": {"optical_permittivity": 3.01, "static_permittivity": 8.41, "mean_longitudinal_optical_phonon_meV": 105}, "masses_of_one_band_and_valley_in_HSE06": {"electron": {"density_of_states": 0.38, "harmonic_mean": 0.38}, "hole": {"density_of_states": 6.6, "harmonic_mean": 4.1}}}, "notes_on_the_results": {"notes_with_values_in_HSE06_unless_they_name_another_method": ["H_i(0) is never the lowest charge (a negative U), by at least 1.08 eV: +1 and -1 are equal at 4.35 eV from the valence band's edge.", "In HISS the curves leave out one or more points at or between the minima, from where the energy or slope breaks from their trend, so barriers beyond that are less sure."]}, "run_times": ["HSE06 relaxation and search for lower electronic states in our DFT code, 3 runs (191 atoms): 18 to 20 s each on one H100.", "HSE06 in our DFT code: both charges' relaxations, the points of both curves, and the searches for lower electronic states (191 atoms): 144 s on one H100.", "HSE06 relaxation of the perfect supercell, and band edges in the primitive cell, in our DFT code (190 atoms): 13 s on one H100.", "HSE06 electron–phonon couplings with the band edges in our DFT code (191 atoms): 85 s on one H100.", "DD-r²SCAN in our DFT code: both charges' relaxations, the points of both curves, and the searches for lower electronic states (191 atoms): 208 s on one H100.", "DD-r²SCAN relaxation of the perfect supercell, and band edges in the primitive cell, in our DFT code (190 atoms): 14 s on one H100.", "HISS in our DFT code: both charges' relaxations, the points of both curves, and the searches for lower electronic states (191 atoms): 199 s on one H100.", "HISS relaxation of the perfect supercell, and band edges in the primitive cell, in our DFT code (190 atoms): 23 s on one H100.", "r²SCAN in our DFT code: both charges' relaxations, the points of both curves, and the searches for lower electronic states (191 atoms): 682 s on 32 vCPUs (AMD EPYC 9755).", "r²SCAN relaxation of the perfect supercell, and band edges in the primitive cell, in our DFT code (190 atoms): 19 s on 32 vCPUs (AMD EPYC)."]}